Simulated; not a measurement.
{"formula": "BeAl6O10", "space_group": "P2_1/c", "property": "relaxed structure and ground state", "method": {"name": "BLYP", "program": "dft", "in_general": "The crystal is relaxed with density functional theory in a plane-wave PAW code, using BLYP, a GGA functional, with spin. DFT starts from a learned potential's guess (PET-MAD or PET-OMat) where that lies near the starting structure, and from the starting structure too where the guess goes far. A few collinear magnetic orders are tried wherever a moment survives, and the relaxation keeps the starting symmetry unless such an order lowers it. All this is at 0 K, for perfectly ordered crystals, without zero-point energy, spin–orbit coupling, a Hubbard U or long-range dispersion forces."}, "values": {"volume_Å3_per_atom": 9.09, "density_g_per_cm3": 3.56, "formation_energy_eV_per_atom": -3.169, "band_gap_eV": 5.29, "least_direct_gap_eV": 5.3, "magnetic_order": "none"}, "structure": {"cell": {"a": 9.063, "b": 14.05, "c": 9.704, "beta": 90.02}, "sites": [["Be", "4e", 0.1567, 0.1446, 0.1252], ["Be", "4e", 0.3433, 0.646, 0.3718], ["Al", "4e", 0.0599, 0.1502, 0.4579], ["Al", "4e", 0.1218, 0.6402, 0.5454], ["Al", "4e", 0.128, 0.5414, 0.2793], ["Al", "4e", 0.1286, 0.7487, 0.2955], ["Al", "4e", 0.1413, 0.5414, 0.8079], ["Al", "4e", 0.1467, 0.1556, 0.7898], ["Al", "4e", 0.3521, 0.6553, 0.039], ["Al", "4e", 0.3648, 0.0388, 0.0292], ["Al", "4e", 0.3657, 0.0425, 0.5593], ["Al", "4e", 0.3716, 0.2483, 0.0466], ["Al", "4e", 0.3782, 0.1404, 0.2951], ["Al", "4e", 0.4425, 0.6491, 0.7043], ["O", "4e", 0.0004, 0.0596, 0.8499], ["O", "4e", 0.0034, 0.7429, 0.6324], ["O", "4e", 0.0101, 0.0509, 0.3615], ["O", "4e", 0.0089, 0.6557, 0.8713], ["O", "4e", 0.018, 0.6464, 0.3779], ["O", "4e", 0.2411, 0.6486, 0.7109], ["O", "4e", 0.2435, 0.0551, 0.7091], ["O", "4e", 0.2464, 0.1496, 0.9713], ["O", "4e", 0.2446, 0.2377, 0.2051], ["O", "4e", 0.2481, 0.5565, 0.4465], ["O", "4e", 0.2499, 0.0544, 0.1992], ["O", "4e", 0.2517, 0.6514, 0.2191], ["O", "4e", 0.2546, 0.7384, 0.4539], ["O", "4e", 0.2593, 0.5519, 0.9609], ["O", "4e", 0.2611, 0.1503, 0.4609], ["O", "4e", 0.4823, 0.1494, 0.1301], ["O", "4e", 0.4911, 0.1529, 0.6227], ["O", "4e", 0.4924, 0.5506, 0.6066], ["O", "4e", 0.4969, 0.2433, 0.3845], ["O", "4e", 0.4965, 0.5601, 0.1036]], "relaxed_in": "BLYP", "starting_structure": "a measured one from the Crystallography Open Database", "before_relaxation": {"space_group": "P2_1/c", "cell": {"a": 8.924, "b": 13.812, "c": 9.548, "beta": 90.03}, "sites": [["Be", "4e", 0.1557, 0.1441, 0.1254], ["Be", "4e", 0.3444, 0.645, 0.3722], ["Al", "4e", 0.0586, 0.1494, 0.4588], ["Al", "4e", 0.1229, 0.6407, 0.5451], ["Al", "4e", 0.1289, 0.5412, 0.2797], ["Al", "4e", 0.1301, 0.7484, 0.2944], ["Al", "4e", 0.1405, 0.542, 0.8074], ["Al", "4e", 0.1456, 0.1559, 0.7904], ["Al", "4e", 0.3535, 0.6554, 0.0389], ["Al", "4e", 0.3653, 0.0397, 0.0301], ["Al", "4e", 0.3657, 0.0426, 0.5586], ["Al", "4e", 0.3702, 0.2484, 0.0456], ["Al", "4e", 0.3768, 0.1405, 0.2951], ["Al", "4e", 0.4433, 0.6489, 0.7055], ["O", "4e", 0.0005, 0.059, 0.852], ["O", "4e", 0.0046, 0.7432, 0.6312], ["O", "4e", 0.008, 0.0497, 0.3624], ["O", "4e", 0.0087, 0.6556, 0.8692], ["O", "4e", 0.02, 0.6464, 0.3767], ["O", "4e", 0.2416, 0.6487, 0.7108], ["O", "4e", 0.245, 0.0557, 0.7097], ["O", "4e", 0.2454, 0.1501, 0.9704], ["O", "4e", 0.2447, 0.2379, 0.206], ["O", "4e", 0.2482, 0.5555, 0.4472], ["O", "4e", 0.2492, 0.0535, 0.1999], ["O", "4e", 0.2531, 0.651, 0.2179], ["O", "4e", 0.2548, 0.7387, 0.4546], ["O", "4e", 0.259, 0.552, 0.961], ["O", "4e", 0.2604, 0.1498, 0.461], ["O", "4e", 0.4797, 0.1485, 0.1285], ["O", "4e", 0.4919, 0.1533, 0.6204], ["O", "4e", 0.4936, 0.5497, 0.608], ["O", "4e", 0.4957, 0.2431, 0.3832], ["O", "4e", 0.4972, 0.5592, 0.1052]]}}, "measured": ["The calculation began from the structure of COD 1531069 (Alimpiev et al., Journal of Crystal Growth, 2002)."], "notes_on_the_results": {"notes": ["Relaxed BeAl₆O₁₀: space group P2_1/c, 136 atoms in the primitive cell, 9.09 Å³ per atom, 3.56 g/cm³", "Neighbours: Be1 and Be2 have 4 O at 1.58 to 1.72 Å [BeO₄ tetrahedron, angles 97 to 122°]. Al1 and Al12 have 4 O at 1.74 to 1.83 Å [AlO₄ tetrahedron, angles 106 to 117°]. Al2, Al3, Al4, Al8, Al10 and Al11 have 6 O at 1.84 to 2.12 Å [AlO₆ octahedron, uneven bonds, angles 78 to 105°]. Al5, Al6, Al7 and Al9 have 6 O at 1.83 to 2.12 Å [AlO₆ octahedron, uneven bonds, angles 76 to 106°]. O1, O2, O17, O19 and O20 have 4 Al at 1.78 to 2.12 Å. O3 and O18 have 3 Al at 1.74 to 1.87 Å. O4 has 4 Al (1 at 1.77, 1 at 1.88 and 2 at 2.10 Å). O5, O8, O9, O10, O11, O12, O13 and O16 have 1 Be at 1.58 to 1.72 Å and 3 Al at 1.86 to 2.12 Å. O6 and O15 have 4 Al at 1.82 to 2.03 Å. O7 and O14 have 3 Al at 1.84 to 1.90 Å. The shortest Be–Al distance is 2.53 Å and Al–Al 2.74 Å.", "Formation energy: −3.169 eV per atom, from hcp Be (space group P6_3/mmc), fcc Al (space group Fm-3m) and O₂ molecules.", "Magnetism: no moments survive from a start with parallel spins.", "Band gap (BLYP): 5.29 eV, indirect, from a point near k = (0.17, 0, 0.33) to Γ. At their nearest, the two edges' k-points lie 0.24 Å⁻¹ apart. The least direct gap is 5.30 eV, at Γ. Here k is in the reciprocal axes of the conventional cell."]}, "run_times": {"this_calculation": ["The learned potential PET-MAD, first guess at the structure, which DFT may not use (136 atoms): 37 s on 4 vCPUs (AMD EPYC).", "BLYP single point, 2 runs (136 atoms): 36 s (36 k-points) and 48 s (8 k-points, spin-polarised) on 16 vCPUs.", "BLYP relaxation (136 atoms, 8 k-points, 6 steps): 34 s on 16 vCPUs (Intel Xeon).", "BLYP single point with band energies, 2 runs (136 atoms, 8 k-points): 48 s (bands at 35 k-points) and 1.9 min (bands at 21 k-points) on 16 vCPUs.", "Together these used 78 vCPU-minutes."]}}